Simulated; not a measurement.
{"formula": "BaCuCo2F8", "space_group": "P-1", "property": "relaxed structure and formation energy", "method": {"name": "r²SCAN+U (U = 2.3 eV on Co)", "program": "dft", "known_error": "On oxides and halides with a U in our tests, it missed measured formation enthalpies by 0.03 eV per atom and volumes by 1% on average. Its competing phases and elements may have used any of our builds. Put on one zero, their energies agreed within 0.13 meV per atom in nine of ten, but about one magnetic run in fifty ended in another state."}, "notes": ["A learned potential took the relaxation's first steps, and DFT finished it. No distortion of lower symmetry was looked for, except any that an order of spins or orbitals brings, so the crystal may be unstable against one.", "The hull is built from a list of measured and predicted phases of these elements, in the same method. Most of those were relaxed by a learned potential and then loosely by DFT, which in a few left the potential's cell as it was.", "The energies of the metals with a U, and of O₂, F₂ and Cl₂, each have a shift that is fitted to measured formation enthalpies.", "In our tests on fluorides of Cr and Co, the method favoured the metal's higher valence by about 0.2 eV per metal atom, which bears on the energy above the hull.", "A label such as F1 counts that element's sites, in the structure's order.", "The formation energy is relative to bcc Ba, fcc Cu, Co's fitted energy and F₂'s fitted energy.", "Our list of phases has no other structure of this formula, so none was compared.", "Its gap is called direct or indirect in the zone of the magnetic cell, which is twice as large as the crystal's primitive cell and folds its bands.", "r²SCAN+U can choose the wrong magnetic order, or give one to a crystal that really has none."], "caution": "Some of these results are doubtful; see the notes after them.", "structure": {"cell": {"a": 4.56, "b": 5.133, "c": 7.534, "alpha": 94.64, "beta": 91.17, "gamma": 96.55}, "sites": [["Ba", "1a", 0, 0, 0], ["Cu", "1b", 0, 0, 0.5], ["Co", "2i", 0.4742, 0.5317, 0.6934], ["F", "2i", 0.1356, 0.2273, 0.3235], ["F", "2i", 0.1517, 0.2426, 0.7102], ["F", "2i", 0.3568, 0.717, 0.4836], ["F", "2i", 0.4392, 0.7282, 0.9227]], "relaxed_in": "r²SCAN+U (U = 2.3 eV on Co)", "before_relaxation": {"source": "a calculated one from the Alexandria database", "space_group": "P-1", "cell": {"a": 4.696, "b": 5.205, "c": 7.612, "alpha": 94.73, "beta": 90.07, "gamma": 97.69}, "sites": [["Ba", "1a", 0, 0, 0], ["Cu", "1b", 0, 0, 0.5], ["Co", "2i", 0.4717, 0.5342, 0.6915], ["F", "2i", 0.1451, 0.2242, 0.3195], ["F", "2i", 0.155, 0.2423, 0.7107], ["F", "2i", 0.3509, 0.7088, 0.4832], ["F", "2i", 0.4249, 0.7256, 0.9205]]}}, "values": {"formation_energy_eV_per_atom": -2.598, "energy_above_hull_meV_per_atom": 109, "band_gap_eV": 1.49, "gap_is_direct": true, "least_direct_gap_eV": 1.49, "density_g_per_cm3": 4.48, "volume_Å3_per_atom": 14.54, "magnetic_order": "antiferromagnetic", "kind_of_order_is_decided_in_this_method": true, "net_moment_μB_per_formula_unit": 0.0, "dimensions_of_bonding": 3, "is_polar": false, "nearest_neighbours_Å": {"Cu–F": 1.91, "Co–F": 1.95, "Ba–F": 2.62}, "neighbours": {"Ba": "8 F at 2.62 to 2.80 Å", "Cu": "6 F (2 at 1.91, 2 at 1.99 and 2 at 2.30 Å) [CuF₆ octahedron, uneven bonds, angles 79 to 101°]", "Co": "5 F at 1.95 to 2.06 Å [distorted CoF₅ square pyramid]", "F1 and F2": "1 Cu at 1.91 to 1.99 Å, 1 Co at 1.98 to 2.06 Å (Cu–F–Co 122 to 131°) and 1 Ba at 2.65 to 2.66 Å", "F3": "2 Co at 2.00 Å (94° apart) and 1 Cu at 2.30 Å", "F4": "1 Co at 1.95 Å and 2 Ba at 2.62 and 2.80 Å"}, "shortest_distances_of_other_pairs_Å": {"Co–Co": 2.92, "Cu–Co": 3.48, "Ba–Cu": 3.77, "Ba–Co": 3.8}, "lowest_mixture_of_other_formulas": [{"formula": "Ba6Cu11F34", "space_group": "P-1", "share_of_atoms": 0.386, "formation_energy_eV_per_atom": -2.703, "structure_is_from": "the Materials Project"}, {"formula": "CoF2", "space_group": "P4_2/mnm", "share_of_atoms": 0.33, "formation_energy_eV_per_atom": -2.363, "structure_is_from": "the Materials Project"}, {"formula": "Ba2Co3F10", "space_group": "C2/m", "share_of_atoms": 0.284, "formation_energy_eV_per_atom": -3.114, "structure_is_from": "Alexandria"}], "energy_above_that_mixture_meV_per_atom": 109}, "notes_on_the_results": {"notes": ["Through its 8 F, Ba shares edges with 2 Ba, 2 Cu and 2 Co, and corners with 4 Co. Through its 6 F, Cu shares edges with 2 Ba, and corners with 8 Co. Through its 5 F, Co shares edges with 1 Ba and 1 Co, and corners with 2 Ba and 4 Cu.", "Occupations of the d shells' natural orbitals, out of 1 for each spin, with U = 2.3 eV on Co: Co, majority 1.00 × 3, 0.99 × 2 and minority 1.00 × 2, 0.11, 0.07, 0.04.", "The electrons with a U may settle in several states, and this is the lowest that a search found in this cell.", "The crystal has moments on Cu, which has no U, and in our tests on such compounds the gap in r²SCAN+U was typically a third of HSE06's."]}, "run_times": {"relaxation_and_ground_state": ["The learned potential PET-OMat, first guess at the structure, which DFT may not use (12 atoms): 9 s on 4 vCPUs (AMD EPYC).", "r²SCAN+U single point, 8 runs (12 atoms): from 13 s (60 k-points, light settings) to 35 s (60 k-points, spin-polarised, light settings) on 4 vCPUs (AMD EPYC), summing to 3.4 min.", "r²SCAN+U single point, 28 runs (spin-polarised): from 6 s (24 atoms, 18 k-points, light settings) to 47 s (24 atoms, 128 k-points) on 16 vCPUs (AMD EPYC), summing to 8.4 min.", "r²SCAN+U search for the lowest filling of the orbitals, 2 runs (spin-polarised, light settings): 57 s (24 atoms, 8 k-points) and 79 s (12 atoms, 18 k-points) on 4 vCPUs (AMD EPYC).", "r²SCAN+U relaxation, 4 runs (spin-polarised): from 20 s (12 atoms, 60 k-points, 7 steps) to 29 s (24 atoms, 36 k-points, 6 steps) on 16 vCPUs (AMD EPYC), summing to 93 s.", "r²SCAN+U single point with band energies, 2 runs (24 atoms, 128 k-points, spin-polarised): 41 s (bands at 38 k-points) and 74 s (bands at 140 k-points) on 16 vCPUs (AMD EPYC).", "Together these used 3.5 vCPU-hours."]}}